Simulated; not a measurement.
{"formula": "C16H12K2O6", "space_group": "P2_1/c", "property": "point defect", "of": {"defect": "H vacancy", "site": ["H", "4e", 0.1917, 0.7118, 0.2439]}, "method": {"name": "r²SCAN+rVV10 supercell at one k-point, searched from several starting structures in PBEsol, corrected for its size, and set against HSE06's band edges", "program": "VASP 6.6.1, with our DFT code for the band edges and the permittivity, and pydefect 0.10.1 for the correction"}, "notes": ["The remaining notes are on the crystal's structure and ground state.", "The gap in r²SCAN+rVV10 is typically 20 to 30% too narrow, by our tests."], "caution": "Some of these results are doubtful; see the notes after them.", "values": {"host_band_gap_eV": 4.7, "stable_charges": [1, 0, -1], "transition_levels": [{"charges": "+1/0", "above_valence_band_eV": 2.07, "below_conduction_band_eV": 2.63}, {"charges": "0/-1", "above_valence_band_eV": 3.33, "below_conduction_band_eV": 1.37}], "formation_energy_with_fermi_level_at_valence_band_top_eV": {"+1": 0.2, "0": 2.27, "-1": 5.6}, "formation_energy_with_fermi_level_in_mid_gap_eV": 2.27, "growth_for_these_energies": {"chemical_potentials_from_elements_at_0_K_eV": {"H": -0.32}, "in_equilibrium_with": ["the phases into which the crystal would decompose, in its place", "elemental C", "solid CH₄ from the Materials Project"]}, "unpaired_electrons": {"+1": 0, "0": 1, "-1": 0}, "capture_of_a_carrier": {"charge_before": 1, "captures": "electron", "zero_phonon_line_eV": 2.63, "relaxation_energy_eV": 1.29, "mean_phonon_energy_meV": null, "huang_rhys_factor": null, "classical_barrier_to_nonradiative_capture_eV": null, "emission_peak_if_radiative_eV": 1.34, "emission_width_at_300_K_eV": 0.76}}, "structure": {"cell": {"a": 18.119, "b": 3.916, "c": 11.206, "beta": 108.36}, "sites": [["K", "4e", 0.0613, 0.1816, 0.1496], ["H", "4e", 0.1917, 0.7118, 0.2439], ["H", "4e", 0.2321, 0.1177, 0.6132], ["H", "4e", 0.3221, 0.5962, 0.7471], ["H", "4e", 0.362, 0.1891, 0.1178], ["H", "4e", 0.4356, 0.6427, 0.5472], ["H", "4e", 0.492, 0.2308, 0.1055], ["C", "4e", 0.1225, 0.7137, 0.9236], ["C", "4e", 0.2022, 0.5956, 0.9281], ["C", "4e", 0.2288, 0.6548, 0.8255], ["C", "4e", 0.2515, 0.0712, 0.5326], ["C", "4e", 0.3015, 0.5457, 0.8263], ["C", "4e", 0.3249, 0.1822, 0.5353], ["C", "4e", 0.3492, 0.1301, 0.4304], ["C", "4e", 0.4678, 0.068, 0.0228], ["O", "4e", 0.0805, 0.6559, 0.3218], ["O", "4e", 0.1012, 0.674, 0.0197], ["O", "4e", 0.4186, 0.2395, 0.4211]], "relaxed_in": "r²SCAN+rVV10", "starting_structure": "a measured one from the Crystallography Open Database"}, "ground_state": {"method": "r²SCAN+rVV10", "program": "our DFT code", "energy_above_hull_meV_per_atom": 178, "magnetic_order": "none"}, "notes_on_the_results": {"notes": ["Charges from +3 to −1 were calculated, in a supercell of 216 atoms whose images lie 11.2 Å apart. There, at one mean-value k-point, away from Γ, VASP relaxed eleven defect structures with PBEsol, and then, with r²SCAN+rVV10, the best at each charge that the defect held. A relaxation stops, often at its first step in the second functional, once it is predicted to gain under 4 meV more in the first or 8 meV in the second, and that gain is counted. One that runs out of steps may have up to 50 meV left. The size correction (after Kumagai and Oba) uses a static permittivity of 3.1 to 4.4 by axis. Of three sites it is on the one that is lowest at a charge of +1, by 0.72 and 2.64 eV in PBEsol. Its other charges were started only there, and on another site its levels may differ. Of the six sites that H has, only three were calculated.", "Aligned by the mean electrostatic potential, HSE06's valence-band top lies 0.40 eV below r²SCAN+rVV10's, and its conduction-band bottom 0.39 eV above r²SCAN+rVV10's, whose gap is 3.91 eV with the supercell's settings. Unless it is said below, a deep level stays put while those edges move, so its depth changes by that edge's shift.", "At a charge of +1, one O atom nearby moves 1.9 Å towards the site, and then has 2 C at 1.40 Å, while one other O atom moves 1.7 Å towards the site. At a charge of 0, with one unpaired electron and 71% of the atoms' spin on one C, its nearest C (at first 1.08 Å away) moves about 0.05 Å outwards. At a charge of −1, its nearest C (at first 1.08 Å away) moves about 0.15 Å inwards.", "By these energies the crystal can't form from H₂ and O₂ at 1000 K and 1 bar (−0.71 eV for H and −1.10 eV for O), so, of the growths that its competing phases allow, the one that needs the least of those gases is taken, whether or not it is the best. These energies put the crystal 178 meV per atom above its competing phases of other formulas, so it is taken as level with them, which narrows the chemical potentials' range or fixes them.", "At a charge of +1 the defect can capture an electron from the conduction-band bottom, which frees 2.63 eV. The atoms then rearrange, by 14.9 amu^½ Å in mass-weighted distance, and give 1.29 eV to phonons, so the emission peaks at 1.34 eV. Of that relaxation, 0.14 eV is the correction for the cell's size, mostly for the ions' polarisation beyond it. The motion and its forces are only those within the cell. An atom moves by 1.5 Å or more, so that distance is too long if a like site lies nearer. By the forces that set off that motion, the phonons' mean energy is 70 meV, and so the Huang–Rhys factor is 18. That makes the band 0.71 eV wide at half its height in the cold, and 0.76 eV at 300 K. The two states' parabolas cross 0.35 eV up, which is the classical barrier to capture without light. Any error in HSE06's gap passes into these energies. One pair of parabolas doesn't describe so long a move, so the phonons' energy, the Huang–Rhys factor and the barrier can't be trusted. The electron is taken from its band's edge, though by this method it first traps itself in this crystal, by perhaps 0.39 eV, which would lower the zero-phonon line by as much. In our tests in GaN, this method's emission peaks were 0.15 to 0.9 eV too low.", "No growth is in equilibrium with so unstable a crystal. Its own atoms' chemical potentials are on average 0.18 eV higher than those that are used, and one element's may be many times that, which would shift the formation energies, but not the levels.", "Only the nearest neighbours are listed, so longer bonds may be left out. HSE06 often makes so wide a gap too narrow, by a few tenths of an eV or, in the widest, by over 2 eV, so levels may lie further from one edge or both than is given, and one just inside the true gap may be missed. The edges' error also passes into the formation energies of charged states, and of those with a shallow or localised carrier."], "on_the_method": {"known_error": "This sort of defect wasn't checked systematically, but donors' levels deeper than 0.1 eV were 0.4 eV from measured ones on average, and anion vacancies' 0.6 eV; formation energies were 0.5 eV off for Schottky and Frenkel pairs, nearly all in halides, and a like calculation of neutral oxygen vacancies was 0.8 eV off."}}, "run_times": {"this_property": ["Our DFT code, r²SCAN single point, 2 runs (72 atoms): 9 s (18 k-points) and 20 s (60 k-points) on 16 vCPUs (AMD EPYC).", "Our DFT code, r²SCAN single point with band energies, 3 runs (72 atoms): from 15 s (18 k-points, bands at 11 k-points) to 22 s (18 k-points, bands at 37 k-points) on 16 vCPUs (AMD EPYC), summing to 52 s.", "Our DFT code, HSE06 single point with band energies (72 atoms, 10 k-points, bands at 1 k-point): 3.0 min on 32 vCPUs (AMD EPYC).", "Our DFT code, r²SCAN DFPT Γ-point phonons, permittivity and Born charges with their ground state (72 atoms, 18 k-points, further k-points of its own for the field's response): 4.6 min on 16 vCPUs (AMD EPYC).", "pydefect, finite-size charge corrections, 11 runs: 2 to 4 s each on 4 vCPUs (AMD EPYC), summing to 38 s.", "Its runs, timed or not, include those on the perfect crystal, and any on an element, but not those behind its hull of competing phases."]}}